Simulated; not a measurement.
{"formula": "C40H26K2O8", "space_group": "C2/c", "property": "surface energy and band edges", "of": {"face": "(0 0 1)", "terminations": ["H (out of HC2), with HO (out of HCO) at 0.56 Å, HC (out of HC2) at 0.94 Å, C (out of HCO) at 1.23 Å, HC (out of HC3) at 1.48 Å, KH at 1.65 Å, 2 C (out of HC3) at 1.85 Å, HO (out of HCO) at 2.04 Å, C at 2.24 Å, C (out of HC2) at 2.44 Å, H at 2.57 Å, C (out of HCO) at 2.78 Å, HC2 at 2.96 Å, 2 C (out of HC2) at 3.28 Å and HCO at 3.50 Å beneath it as cut", "H (out of HC2), with HO (out of HCO) at 0.56 Å, HC (out of HC2) at 0.94 Å, C (out of HCO) at 1.23 Å, HC (out of HC3) at 1.48 Å, 2 C (out of HC3) at 1.86 Å, HO (out of HCO) at 2.04 Å, C at 2.24 Å, C (out of HC2) at 2.44 Å, H at 2.57 Å, C (out of HCO) at 2.79 Å, HC2 at 2.96 Å, 2 C (out of HC2) at 3.28 Å and HCO at 3.50 Å beneath it as cut"]}, "method": {"name": "r²SCAN+rVV10 on a slab", "program": "dft"}, "notes": ["The cut isn't flat, but goes round some atoms.", "The cut breaks 4.2 K–O (2.70 to 2.85 Å) and 0.8 H–O (1.21 Å) bonds per nm², besides 0.8 K–O (3.21 Å) contacts, for the two new faces together.", "The slab's two sides differ, so its energy and stress are their means, and any pair of numbers is in the order of the terminations.", "The slab is bare and stoichiometric. A learned potential (PET-OMat) chose its cut.", "The remaining notes are on the crystal's structure and ground state.", "The gap in r²SCAN+rVV10 is typically 20 to 30% too narrow, by our tests."], "caution": "Some of these results are doubtful; see the notes after them.", "structure": {"cell": {"a": 34.844, "b": 6.861, "c": 5.947, "beta": 97.21}, "sites": [["K", "4e", 0, 0.2045, 0.25], ["H", "4e", 0, 0.6471, 0.25], ["H", "8f", 0.0801, 0.3902, 0.406], ["H", "8f", 0.1185, 0.0981, 0.0291], ["H", "8f", 0.1456, 0.394, 0.3087], ["H", "8f", 0.1852, 0.108, 0.94], ["H", "8f", 0.1976, 0.382, 0.2271], ["H", "8f", 0.2378, 0.1156, 0.8681], ["C", "8f", 0.0546, 0.2363, 0.7836], ["C", "8f", 0.0948, 0.2424, 0.724], ["C", "8f", 0.1031, 0.327, 0.5225], ["C", "8f", 0.1249, 0.1634, 0.8721], ["C", "8f", 0.1406, 0.3292, 0.4684], ["C", "8f", 0.1625, 0.1696, 0.82], ["C", "8f", 0.1714, 0.2503, 0.6157], ["C", "8f", 0.2113, 0.2498, 0.5572], ["C", "8f", 0.2202, 0.3234, 0.3499], ["C", "8f", 0.2424, 0.1758, 0.7053], ["O", "8f", 0.0308, 0.3613, 0.6767], ["O", "8f", 0.0453, 0.1203, 0.9269]], "relaxed_in": "r²SCAN+rVV10", "starting_structure": "a measured one from the Crystallography Open Database", "slab": {"atoms": 228, "thickness_A": 17.7, "surface_cell": {"a": 6.86, "b": 17.76, "gamma": 101.1}}}, "values": {"mean_surface_energy_J_per_m2": null, "ionisation_energy_eV": null, "electron_affinity_eV": null}, "ground_state": {"method": "r²SCAN+rVV10", "program": "dft", "energy_above_hull_meV_per_atom": 146, "magnetic_order": "none"}, "notes_on_the_results": {"notes": ["As cut, the slab has an electric field inside, from a polar cut or from charge that passes between its sides, and it wasn't relaxed. Another termination of this face needn't have one. Such a field tilts a slab's levels, and makes its energy depend on its thickness. So its figures are unreliable, and none is given as a value."], "on_the_method": {"known_error": "None applies, since it gives no value."}}, "run_times": {"this_property": ["The learned potential PET-OMat, first guess at the structure, which DFT may not use (76 atoms): 22 s on 4 vCPUs (Intel Xeon).", "The learned potential PET-OMat, screening and relaxations of candidate slabs, 5 runs: from 12 s (at most 128 atoms) to 10 min (at most 200 atoms, 1 face) on 16 vCPUs, summing to 31 min.", "r²SCAN+rVV10 single point, 14 runs: from 15 s (76 atoms, 6 k-points, cell with vacuum) to 11 min (228 atoms, 40 k-points, cell with vacuum) on 16 vCPUs, summing to 44 min.", "r²SCAN+rVV10 relaxation in a fixed cell, 2 runs (9 k-points, cell with vacuum): 1.7 min (152 atoms, 8 steps) and 2.0 min (76 atoms, 20 steps) on 16 vCPUs (Intel Xeon).", "r²SCAN+rVV10 single point with band energies, 3 runs: from 8 s (76 atoms, 20 k-points, bands at 1 k-point) to 81 s (152 atoms, 12 k-points, bands at 29 k-points, cell with vacuum) on 16 vCPUs, summing to 98 s.", "HSE06 single point with band energies (76 atoms, 20 k-points, bands at 3 k-points): 48 s on 32 vCPUs (Intel Xeon).", "HSE06 single point (76 atoms, 6 k-points, cell with vacuum): 2.4 min on 16 vCPUs (Intel Xeon).", "Together these used 22 vCPU-hours.", "These runs were for 4 cuts of its faces together."]}}